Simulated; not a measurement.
{"formula": "Gd3NpO4Br4", "space_group": "Amm2", "property": "one free layer's structure and bands, and the energy to peel it off the crystal", "method": {"name": "r²SCAN+rVV10, with HSE06 for the gap that is marked so", "program": "dft", "known_error": "Layers with moments or a Hubbard U are all but untested against measurement, and in our tests of r²SCAN+rVV10 on others its exfoliation energies lay within the wide scatter of measurements for three crystals and 35% under the one measurement for a fourth, the gaps of 11 monolayers were on average a fifth narrower than tunnelling spectra give on a substrate (which itself narrows them), and the ionisation energies of three dichalcogenides were within 0.15 eV of the usual values on a substrate, so that with the narrow gaps their affinities came out 0.4 to 0.6 eV too large, while wide-gap BN's ionisation energy was 1.5 eV too small. Those tests were all without HSE06."}, "notes": ["The gap is called direct or indirect in the zone of the layer's magnetic cell.", "The f electrons may fill other orbitals in each run in HSE06 or with spin–orbit coupling, which isn't checked, so those gaps are less sure.", "The layer is polar, so its ionisation energies and affinities are for its lower face and then its upper one, by the heights in its structure.", "The layer's other figures leave out spin–orbit coupling.", "The free layer keeps the order of spins that it has within the crystal, and no other was tried.", "The crystal's spins or orbitals distort it. The bulk structure given here averages that out, but the layer keeps it, and its strain and contacts are counted from the distorted crystal.", "The shortest contact between the crystal's layers is Br–Br.", "The layer was relaxed with about 14 Å of vacuum between its images, keeping its symmetry, and wasn't tested for distortions or unstable vibrations. Its cell is converged to about 0.3% by its stress, with any steps made between relaxations in fixed cells.", "The space group and the ground state are the bulk crystal's, as are the sizes of the errors in the later notes, though their warnings about the method hold for the layer too.", "The remaining notes are on the crystal's structure and ground state.", "A partly filled 5f shell has several states in r²SCAN, and a calculation can end in one that is up to 0.1 eV per atom above the lowest, with another gap and another ranking of the magnetic orders.", "The ground state's moments on neptunium are the spins alone, without the orbital moments that spin–orbit coupling brings. The real moments on neptunium, and their order, may be quite different, or they may vanish.", "r²SCAN puts the filled 5f levels of neptunium too high and the empty ones too low, so the real gap may be much wider than r²SCAN's, as it was by 1.5 to 2 eV in our tests of three dioxides.", "With spin–orbit coupling a gap in r²SCAN+rVV10 is usually too narrow, so it needn't be nearer the real one than the gap without.", "r²SCAN+rVV10 can choose the wrong magnetic order, or give one to a crystal that really has none."], "caution": "Some of these results are doubtful; see the notes after them.", "structure": {"free_layer": {"layer_group_in_its_standard_setting": "pm11", "cell": {"a": 7.751, "b": 7.761, "gamma": 90.0}, "columns": ["element", "x", "y", "height_Å", "moment_within_its_sphere_μB"], "atoms": [["Gd", 0.1243, 0.5, -1.143, 6.84], ["Gd", 0.6243, 0.5, -1.143, -6.84], ["Gd", 0.3754, 0.2502, 1.184, 6.84], ["Gd", 0.3754, 0.7498, 1.184, 6.84], ["Gd", 0.8754, 0.2502, 1.184, -6.84], ["Gd", 0.8754, 0.7498, 1.184, -6.84], ["Np", 0.1302, 0.0, -1.262, -3.3], ["Np", 0.6302, 0.0, -1.262, 3.3], ["O", 0.3749, 0.0, 0.019, 0.0], ["O", 0.8749, 0.0, 0.019, 0.0], ["O", 0.1249, 0.2508, 0.02, 0.0], ["O", 0.1249, 0.7492, 0.02, 0.0], ["O", 0.6249, 0.2508, 0.02, 0.0], ["O", 0.6249, 0.7492, 0.02, 0.0], ["O", 0.3747, 0.5, 0.023, -0.01], ["O", 0.8747, 0.5, 0.023, 0.01], ["Br", 0.3753, 0.2581, -2.816, 0.0], ["Br", 0.3753, 0.7419, -2.816, 0.0], ["Br", 0.8753, 0.2581, -2.816, 0.0], ["Br", 0.8753, 0.7419, -2.816, 0.0], ["Br", 0.1252, 0.0, 2.809, 0.0], ["Br", 0.6252, 0.0, 2.809, 0.0], ["Br", 0.1253, 0.5, 2.816, 0.0], ["Br", 0.6253, 0.5, 2.816, 0.0]], "relaxed_in": "r²SCAN+rVV10"}, "bulk_crystal": {"cell": {"a": 3.911, "b": 7.833, "c": 15.884}, "sites": [["Gd", "2a", 0, 0, 0], ["Gd", "4e", 0.5, 0.2508, 0.144], ["Np", "2a", 0, 0, 0.4908], ["O", "2b", 0.5, 0, 0.0729], ["O", "2b", 0.5, 0, 0.5708], ["O", "4d", 0, 0.2507, 0.5718], ["Br", "2a", 0, 0, 0.2455], ["Br", "2a", 0, 0, 0.7418], ["Br", "4e", 0.5, 0.2407, 0.8983]], "relaxed_in": "r²SCAN+rVV10", "starting_structure": "a calculated one, made by putting other elements into a structure from the Materials Project or the Crystallography Open Database and relaxing it with the learned potential PET-OMat"}}, "values": {"exfoliation_energy_meV_per_Å2": 19.9, "exfoliation_energy_meV_per_atom": 51, "layer_band_gap_eV": 1.55, "layer_gap_is_direct": null, "layer_least_direct_gap_eV": 1.61, "layer_least_direct_gap_at": "Γ", "layer_band_gap_hse06_eV": 3.26, "layer_band_gap_with_spin_orbit_eV": 1.25, "layer_ionisation_energy_eV": [4.52, 4.59], "layer_electron_affinity_eV": [2.97, 3.04], "layer_step_in_vacuum_level_eV": 0.08, "layer_magnetic_order": "antiferromagnetic", "layer_thickness_between_outermost_nuclei_Å": 5.63, "layer_strain_when_freed_percent": -0.9, "layer_spacing_in_the_crystal_Å": 7.94, "shortest_contact_between_layers_Å": 3.68}, "ground_state": {"method": "r²SCAN+rVV10", "program": "dft", "energy_above_hull_meV_per_atom": null, "magnetic_order": "antiferromagnetic", "kind_of_order_is_decided_in_this_method": false}, "notes_on_the_results": {"notes": ["The layer's gap comes out indirect, with its valence top at S and its conduction bottom at Γ, but by under 0.1 eV, too little for the method to settle.", "In HSE06, by the DFT code, at the same positions and without spin–orbit coupling or a dipole correction, the layer's gap is 3.26 eV. The crystal's gap in HSE06 is 3.18 eV.", "In the DFT code's r²SCAN+rVV10, with no dipole correction, the layer's gap is 1.25 eV with spin–orbit coupling and 1.55 eV without. The run with the coupling was started with the spins along the layer's normal.", "The cell given is the layer's magnetic one, with 2 times the area of its chemical cell.", "The free layer was relaxed, and its bands calculated, starting from the f orbitals that Gd and Np fill in the crystal. No f orbital's occupation in the relaxed layer differs from the crystal's by more than 0.09 electrons, once any turn of the ion's bonds is allowed for. Such a filling can distort the layer slightly from the symmetry that is given. Some of the runs have a Hubbard U of 10⁻⁶ eV, which only makes the DFT code report those occupations.", "The remaining notes are on the crystal's structure and ground state.", "In its magnetic order, a distortion shifts atoms by up to 0.04 Å, which is averaged out in the structure that is given."]}, "run_times": {"this_property": ["r²SCAN+rVV10 single point, 8 runs (24 atoms, spin-polarised): from 2.3 min (36 k-points) to 5.5 min (9 k-points, cell with vacuum) on 16 vCPUs, summing to 26 min.", "r²SCAN+rVV10 relaxation in a fixed cell, 4 runs (24 atoms, 9 k-points, spin-polarised, cell with vacuum): from 4.3 min (4 steps) to 5.8 min (7 steps) on 16 vCPUs (Intel Xeon), summing to 20 min.", "r²SCAN+rVV10 single point with band energies, 5 runs (24 atoms, 9 k-points, spin-polarised, cell with vacuum): from 2.2 min (bands at 13 k-points) to 12 min (bands at 40 k-points) on 16 vCPUs, summing to 27 min.", "HSE06 single point with band energies, 2 runs (24 atoms, 9 k-points, bands at 3 k-points, spin-polarised, cell with vacuum): 35 min to 1.9 h each on 32 vCPUs (Intel Xeon).", "HSE06 single point with band energies, 2 runs (24 atoms, 18 k-points, bands at 1 k-point, spin-polarised): 14 to 30 min each on 16 vCPUs (AMD EPYC).", "PBEsol+U single point, 2 runs (24 atoms, 4 k-points, spin-polarised, cell with vacuum): 42 to 48 s each on 16 vCPUs (Intel Xeon).", "PBEsol+U single point, 2 runs (24 atoms, 6 k-points, spin-polarised): 31 to 75 s each on 4 vCPUs (AMD EPYC).", "PBEsol+U search for the lowest filling of the orbitals (24 atoms, 4 k-points, spin-polarised, cell with vacuum, light settings): 4.3 min on 16 vCPUs (Intel Xeon).", "PBEsol+U search for the lowest filling of the orbitals (24 atoms, 6 k-points, spin-polarised, light settings): 2.2 min on 4 vCPUs (AMD EPYC).", "PBEsol+U single point, with its SCF unconverged (24 atoms, 6 k-points, spin-polarised): 92 s on 4 vCPUs (AMD EPYC).", "r²SCAN+rVV10+SOC single point with band energies, 2 runs (24 atoms, 9 k-points, cell with vacuum): 32 min (bands at 13 k-points) and 35 min (with a search for the band edges over many further k-points) on 16 vCPUs (Intel Xeon).", "Together these used 130 vCPU-hours."]}}